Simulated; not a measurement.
{"fragment": "SiFN(CH3)2", "formula": "SiC2H6NF", "face": "Mo₃Si(110)", "about": "Part of a network of reactions for the thermal atomic layer deposition of Mo3Si on itself. The slab was cut from the crystal at rev-vdW-DF2's lattice (a = 4.891 Å), and is 6.7 Å thick, with its lowest 44% of atoms held and Si outermost. In rev-vdW-DF2 it had the lowest surface energy of 15 endings of 5 low-index faces that aren't polar, each in its smallest cell, at chemical potentials midway between those of the film's equilibria with its two neighbouring solids. In rev-vdW-DF2's tests of this slab with Cl, CO and an adatom, a finer k-mesh than the energies' moved an energy of adsorption by up to 0.008 eV (0.5%), a wider cell (where the site was the same) by 0.005 eV (0.3%), and more held layers by 0.05 eV (3.1%), where the percentages are of those energies' mean size.", "method": "Plane-wave PAW DFT. rev-vdW-DF2 made the structures and vibrations, from starts that learned potentials proposed, and r²SCAN+rVV10, optB88-vdW and RPBE are single points on those structures. optB88-vdW is close kin to rev-vdW-DF2, so their agreement shows little, and RPBE has no dispersion, so it binds large fragments too weakly. A star marks what is adsorbed. Each fragment is alone in its cell on a clean face, where a film that grows is crowded and rough. Energies are electronic, with no zero-point energy unless they say so. The slab is Mo48Si24, with its lowest 32 atoms held, in a cell of 1.35 nm² by 25 Å, with a dipole correction. Its k-mesh is 2×2 shifted for structures and 3×3 shifted for energies, which are extrapolated from a Gaussian smearing of 0.2 eV. Each energy had a search for lower electronic states. rev-vdW-DF2's also tested for a magnet, and the other methods have spin only where it found one. Free molecules and solids were relaxed in rev-vdW-DF2 too, in cells and meshes of their own, and each method has one cutoff for them and the slab. Atoms count as bonded within 1.22 times the sum of their covalent radii plus 0.1 Å, and hollows of different stacking aren't told apart. Wavenumbers are with the slab held still, so by the reduced mass the stretch of a bond to one of its atoms is too low, by up to about half where that atom is much the lighter.", "search": "The learned potential PET-MAD relaxed 112 starts, which were made by docking it at random sites. It then tried 96 changes to the lowest. Another learned potential relaxed 144 more starts. DFT relaxed 5 of the proposed structures.", "known_errors": ["Against 9 binding energies of H, O and small molecules on Ru, Rh and Ir, derived from measurements, the mean absolute error was 0.33 eV (29% of the mean size) in rev-vdW-DF2, 0.49 (43%) in r²SCAN+rVV10, 0.33 (29%) in optB88-vdW and 0.29 (25%) in RPBE. In rev-vdW-DF2, all of them were too strong. RPBE's error is mostly that of NH₃ and two alkanes, which it binds too weakly or not at all. In rev-vdW-DF2, 7 differences between them of over 0.2 eV (0.61 on average) were 25% off, and 100% had the right sign. So rev-vdW-DF2 missed our pass mark (0.2 eV and 25%, with differences under 50% off and 85% right in sign). Trends between faces are barely tested. No measured case had a halogen, a precursor or a large ligand, or was on Mo or a compound.", "A random 75 early fragments were searched again, about three times as hard and from another seed. In rev-vdW-DF2 that found a state over 0.1 eV lower (3% of a mean formation energy) in 6 of them, by at most 0.8 eV. The larger ones among them had had about 50 to 65 starts on PET-MAD, where later ones have 112."], "first_starts_that_became_something_else_on_PET-MAD": {"SiN(CH3)2* + F*": 4}, "formation_energy_eV": {"reaction": "2 CH4(g) + NH3(g) + SiH4(g) + HF(g) → SiFN(CH3)2* + 5 H2(g)", "rev-vdW-DF2": -1.09, "r²SCAN+rVV10": -0.94, "optB88-vdW": -1.14, "RPBE": 0.52, "range": "1.66 eV, 180% of their mean size (0.20 eV without RPBE)", "signs": "differ, but only by RPBE's"}, "in_rev-vdW-DF2": {"bonded": "N to 1 Mo; Si to 2 Mo and 1 Si", "bonds_to_the_slab_Å": {"N5–Mo(s)": [2.37], "Si10–Si(s)": [2.37], "Si10–Mo(s)": [2.46, 2.93]}, "own_bonds_Å": {"C1–N5": 1.48, "N5–C6": 1.49, "N5–Si10": 1.83, "Si10–F11": 1.63}, "bader_charge_e": -0.12, "bader_charges_e": {"C1": 0.29, "N5": -1.35, "C6": 0.28, "Si10": 1.43, "F11": -0.86}, "work_function_eV": {"clean": 4.7, "with_it": 4.45}, "d_band_centre_of_the_bonded_atoms_when_clean_eV": -0.28, "largest_move_of_a_slab_atom_Å": 0.16, "wavenumbers_cm-1": "85 97 102 150 180 199 222 239 243 277 342 410 474 595 801 895 998 1071 1090 1133 1199 1379 1406 1416 1426 1437 1443 2907 2915 2977 2980 2992 3024", "poses_and_their_eV_above_it_on_the_structures_mesh": [["N to 1 Mo; Si to 2 Mo and 1 Si", 0.0], ["N to 1 Si; Si to 2 Mo and 2 Si", 0.09], ["N to 1 Si; Si to 1 Mo and 1 Si", 0.29], ["N to 1 Si; Si to 3 Mo and 2 Si", 0.3], ["Si to 1 Mo and 1 Si", 0.42]], "structure_Å": "C1 0.00 0.00 2.75; H2 0.60 0.85 2.39; H3 -0.29 0.18 3.80; H4 0.63 -0.90 2.70; N5 -1.21 -0.18 1.91; C6 -2.00 -1.29 2.52; H7 -2.92 -1.46 1.96; H8 -1.40 -2.21 2.49; H9 -2.25 -1.05 3.57; Si10 -2.16 1.36 1.61; F11 -2.75 1.72 3.09; Mo(s) -1.09 -0.44 -0.44; Mo(s) -1.88 2.63 -0.47; Si(s) -3.60 0.40 -0.01"}, "run_times": ["a search for a fragment's poses with the learned potential PET-MAD (83 atoms): 637 s on 16 vCPUs (AMD EPYC).", "relaxations with a learned potential, and not DFT (83 atoms): 28 s on one shared H100.", "rev-vdW-DF2 relaxation of a slab, 6 runs (72 to 83 atoms): 31 to 183 s each on 16 vCPUs (AMD EPYC, Intel Xeon).", "rev-vdW-DF2 single point on a slab, with a search for lower electronic states, 4 runs (72 to 83 atoms): 15 to 525 s each on 16 vCPUs (AMD EPYC, Intel Xeon).", "r²SCAN+rVV10 single point on a slab, with a search for lower electronic states, 2 runs (72 to 83 atoms): 108 to 192 s each on 16 vCPUs (AMD EPYC).", "optB88-vdW single point on a slab, with a search for lower electronic states, 2 runs (72 to 83 atoms): 43 to 53 s each on 16 vCPUs (AMD EPYC).", "RPBE single point on a slab, with a search for lower electronic states, 2 runs (72 to 83 atoms): 35 to 63 s each on 16 vCPUs (AMD EPYC).", "rev-vdW-DF2 force constants of an adsorbate by finite differences in the DFT code, 2 runs (83 atoms): 562 to 760 s each on 16 vCPUs (AMD EPYC)."]}